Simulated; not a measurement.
{"molecule": "SiMe2Br", "what": "The cross section and rate for the ionisation of bromodimethylsilicon by electrons, with its polarisability, in the gas", "formula": "C2H6BrSi", "ligands": {"Me": "methyl"}, "about": "Each species is calculated as one molecule in vacuum, in its lowest form found. Molecules are chosen to fill series, and some have never been made.", "series": ["The ions of MMe2Br, in the gas", "The ions of SiBrX2, in the gas", "The ions of SiMe2X, in the gas", "The ions of SiMeₙBr, in the gas", "The ions of SiMe₃₋ₙBrₙ, in the gas", "The ions of SiMe2Brₙ, in the gas"], "method": {"structure": "The lowest form found of the neutral, a doublet, from starts that the learned potential OrbMol-v2 proposed. It was relaxed in ωB97X-D3(BJ), in PySCF.", "cross_section": "The binary-encounter-Bethe (BEB) model of Kim and Rudd (Phys. Rev. A 50, 3954), a formula with no fitted constant, on the binding and kinetic energies of Hartree–Fock orbitals from PySCF 2.15.1. Those are in def2-TZVP. The level with the largest share (94%) of the orbital that ωB97X-D3(BJ)'s ion lacks is moved to ωB97M-V's vertical ionisation energy, as is any that lies above that, and the others keep Hartree–Fock's energies, which are often too deep. The rates depend strongly on those levels, so they're rougher than the peak. It's the total over all the ions that a collision gives, but leaves out excitation followed by autoionisation. Orbitals of like energies are listed together. Atoms beyond Ne have that basis uncontracted, and SBKJC core potentials, after Huo and Kim (Chem. Phys. Lett. 319, 576). Ionisation from those cores is left out.", "on_G₀W₀'s_levels": "The same sum, on ωB97X-D3(BJ)'s orbitals in that basis, with their binding energies from PySCF's G₀W₀ (density-fitted, by analytic continuation), and with no level moved. Each estimates a band of the photoelectron spectrum, without spin–orbit coupling, though beyond about 20 eV a real band often breaks up into satellites. Levels that DFT puts deeper than 40 eV only keep DFT's energies, and are marked so. A level's make-up is Löwdin's, in the free atoms' orbitals. Each spin has levels of its own, which only roughly stand for the ion's multiplets.", "dipole_and_polarisability": "ωB97M-V without its VV10 term, in PySCF, with all electrons in x2c-TZVPPall and diffuse functions. The polarisability is the electronic part alone, from the dipole in small static fields."}, "checks_against_measurements": ["On 13 measured peak cross sections of main-group molecules (etchants, CO2 and halides of Si, Ga, Ge and Sn), BEB on Hartree–Fock's levels is off by a mean of 1.54 Å² (20.6%), and it misses the limits that were set beforehand (20% in values, 50% in their differences, and 85% of those with the right sign). Its mean signed error is -9.8%, and its largest is 3.71 Å². Its differences between related molecules are 38% off, and 10 of the 11 that are clearly not zero have the right sign. On those 13, BEB on G₀W₀'s levels is off by 22.7%, and misses the limits too. On 7 more (alcohols, oxides of nitrogen and C2H2), which are too few to judge, the two are off by 12.5% and 20.6%, or 16.1% and 19.5% with a rough value for SiMe4.", "The rates, and the cross sections away from the peak, aren't checked.", "On 240 measured photoelectron bands up to 20 eV, of 50 small closed-shell molecules with no metal (matched in order), G₀W₀ is off by a mean of 0.24 eV (1.6%) and at most 1.0 eV, which passes the limit of 3% that was set beforehand. On 58 measured first bands of closed shells, many with heavy atoms, G₀W₀ is off by a mean of 0.15 eV (1.3%) and at most 0.5 eV, which passes the limit of 3% that was set beforehand. Radicals' aren't checked.", "On 16 measured polarisabilities (of hydrides, halides, three metallocenes and OsO4), ωB97M-V is off by a mean of 0.31 Å³ (3.6%), which passes the limit of 6% that was set beforehand, as do its trends. It had no case like this one, so this counts as unchecked."], "vertical_ionisation_energy_eV": {"ωB97M-V": 7.66, "PBE0-D3(BJ)": 7.82, "r²SCAN-D4": 7.83, "B2GP-PLYP-D3(BJ)": 7.75, "CCSD(T)": 7.8}, "Hartree–Fock_orbitals_[binding_eV,kinetic_eV,electrons]": [[8.8, 18.5, 1, "moved to the ionisation energy"], [11.0, 20.9, 2], [11.2, 17.5, 1], [11.7, 17.5, 1], [12.4, 21.5, 1], [12.6, 24.6, 1], [12.8, 21.4, 1], [12.8, 25.5, 1], [15.3, 25.8, 4], [15.7, 24.1, 3], [15.9, 23.5, 1], [16.8, 18.5, 1], [17.8, 17.0, 1], [25.6, 33.3, 2], [26.3, 29.3, 2], [28.0, 13.5, 2], [305.3, 435.9, 4]], "BEB_cross_section_Å²": {"8 eV": 0.0568, "10 eV": 0.407, "12 eV": 0.92, "15 eV": 2.46, "20 eV": 5.63, "30 eV": 9.78, "50 eV": 12.8, "70 eV": 13.1, "100 eV": 12.4, "200 eV": 9.43, "500 eV": 5.33, "1000 eV": 3.18}, "its_peak": {"eV": 65, "Å²": 13.2}, "BEB_rate_coefficient_for_Maxwellian_electrons_m³_per_s": {"kT = 2 eV": {"value": 5.8e-16, "with_the_methods'_highest_and_lowest_ionisation_energies": [5.4e-16, 5.8e-16]}, "kT = 3 eV": {"value": 3.7e-15, "with_the_methods'_highest_and_lowest_ionisation_energies": [3.6e-15, 3.7e-15]}, "kT = 5 eV": {"value": 2.1e-14, "with_the_methods'_highest_and_lowest_ionisation_energies": [2.1e-14, 2.1e-14]}, "kT = 10 eV": {"value": 1e-13, "with_the_methods'_highest_and_lowest_ionisation_energies": [1e-13, 1e-13]}}, "on_G₀W₀'s_levels": {"G₀W₀_levels_[binding_eV,kinetic_eV,electrons,make-up]": [[8.1, 18.7, 1, "52% Si 3p"], [10.5, 21.7, 2, "78% Br 4p"], [10.8, 17.7, 1, "92% Br 4p"], [11.1, 17.9, 1, "85% Br 4p"], [11.9, 22.0, 1, "55% Br 4p, 23% C 2p"], [12.0, 25.3, 2, "54% C 2p"], [12.1, 22.0, 1, "55% Br 4p, 23% C 2p"], [14.4, 26.2, 4, "58% C 2p, 36% H 1s"], [14.9, 24.1, 4, "57% C 2p, 32% H 1s"], [15.7, 18.3, 1, "39% C 2p, 27% Si 3s"], [16.3, 17.5, 1, "36% C 2p, 33% Si 3s"], [22.6, 34.2, 2, "52% C 2s, 37% H 1s"], [23.1, 30.1, 2, "48% C 2s, 32% H 1s"], [24.0, 13.2, 2, "78% Br 4s"], [279.4, 435.5, 4, "99% C 1s", "DFT's"]], "BEB_cross_section_Å²": {"10 eV": 0.291, "12 eV": 0.962, "15 eV": 2.8, "20 eV": 6.4, "30 eV": 11.0, "50 eV": 14.1, "70 eV": 14.3, "100 eV": 13.5, "200 eV": 10.2, "500 eV": 5.72, "1000 eV": 3.41}, "its_peak": {"eV": 64, "Å²": 14.4}, "BEB_rate_coefficient_for_Maxwellian_electrons_m³_per_s": {"kT = 2 eV": 5.7e-16, "kT = 3 eV": 4e-15, "kT = 5 eV": 2.4e-14, "kT = 10 eV": 1.1e-13}, "agreement": "Its first level, at 8.09 eV, is 5% above ωB97M-V's vertical ionisation energy without its spin–orbit shift. Its peak is 9% above that on Hartree–Fock's levels, and its rate at kT = 3 eV is 7% above theirs."}, "in_ωB97M-V": {"dipole_moment_D": 2.19, "mean_polarisability_Å³": 11.8}, "atoms_in_ωB97X-D3(BJ)_Å": "Si 0.000 0.000 0.000; C -0.542 -0.108 1.789; H -1.389 -0.786 1.903; H 0.280 -0.467 2.414; H -0.843 0.884 2.142; C 1.410 1.211 -0.228; H 1.105 2.200 0.130; H 1.690 1.295 -1.278; H 2.284 0.888 0.344; Br -1.735 0.736 -1.199", "run_times": ["ωB97X-D3(BJ) relaxations of a neutral species, with its vibrations, and its single points in four functionals and with spin–orbit coupling, and its ions at that structure, its Hartree–Fock orbitals and its dipole in small fields, in PySCF (10 atoms): 689 s on 4 vCPUs (AMD EPYC).", "ωB97X-D3(BJ) single points of a neutral and its cation, with the neutral's Hartree–Fock orbitals and G0W0 levels, in PySCF (10 atoms): 54 s on 4 vCPUs (AMD EPYC)."]}